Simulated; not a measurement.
{"property": "adsorption energy", "adsorbate": "N2O", "adsorbate_name": "nitrous oxide", "adsorbate_formula": "N2O", "surface": "a free monolayer of MoS₂", "series": ["Adsorption of oxidants on a free monolayer of MoS₂, changing the oxidant", "Adsorption of N2O on layered materials, changing the material"], "definition": "The energy of the slab with one adsorbate, less those of the relaxed clean slab and the free adsorbate, so that a negative one means binding. It has no zero-point, thermal or spin–orbit term.", "method": "Plane-wave PAW DFT, with a dipole correction and Gaussian smearing of 0.01 eV, extrapolated to none. r²SCAN+rVV10 relaxed the slabs at a cutoff of 570 eV with a shifted 2×2 mesh. rev-vdW-DF2, RPBE-D3, HSE06-D3 and ωB97M-V are self-consistent single points on those structures, at 510 eV (570 for ωB97M-V). D3 is the dftd3 library's, with zero damping for RPBE and Becke–Johnson damping for HSE06. The free adsorbate is in a box, at Γ. The DFT code's cutoffs are the middle of a smooth edge, and its single points have its search for lower electronic states. The slab's runs have no spin, and that with the adsorbate was tested for a magnetic state.", "slab": "The sheet has the bulk crystal's lattice, and one atom is held so that it can't drift. Its cell has 32 S and 16 Mo, and one adsorbate on one side, which is 0.72 per nm².", "search": "The learned potential PET-MAD with D3 proposed poses from 80 starts and 24 further moves. DFT took a few steps in 10 trials, and went on to relax 4. The search was for the whole molecule, and didn't look for its reactions, whose products may lie much lower. Starts were put in contact, so a barrier may lie between the gas and a structure here.", "known_errors": "Against 9 measured energies of hydrocarbons, N₂ and CO on graphite or graphene, r²SCAN+rVV10 passed our check. It missed them by 0.01 eV on average (3% of their mean), and changes between like cases by 0.02 eV (7%). The other methods' errors in the energies were 6% in rev-vdW-DF2 and 6% in RPBE-D3. No other layered crystal was checked, so this case counts as unchecked. In 76 adsorptions of molecules on silicon and, less often, its oxide and nitride, mostly weak ones, the mean differences from our values corrected to CCSD(T) were 8% (0.05 eV) for r²SCAN+rVV10, 10% for rev-vdW-DF2, 12% for ωB97M-V, 15% for RPBE-D3 and 17% for HSE06-D3. In 70 random cases, two searches that were at least as thorough as this one differed by over 0.05 eV in five (by up to 1.2 eV, or about 50%), and in a sixth only one of them found a minimum with the molecule whole. So a lower structure is missed in a few per cent or more. In 25 cases, 1.3 to 2 times the area moved the energy by 0.02 eV on average (1%), and 0.19 at most. In 27 cases on nine crystalline faces, a slab half as thick again moved it by 0.01 eV on average (1%) and 0.08 at most, but on rutile TiO₂(110) the thickness moved it by up to 0.3 eV (12%).", "adsorption_energy_eV": {"r²SCAN+rVV10": -0.18, "rev-vdW-DF2": -0.16, "RPBE-D3": -0.17, "HSE06-D3": -0.22, "ωB97M-V": -0.2}, "agreement": "The 5 functionals agree on the sign. They span 0.06 eV, or 33% of r²SCAN+rVV10's value.", "in_r²SCAN+rVV10": {"geometry": {"about": "A bond here is a distance within 0.4 Å of the sum of two covalent radii, or 0.3 Å with H.", "binding": "No atom of it is within bonding distance of the surface, and it has no ordinary hydrogen bond.", "pair_that_comes_nearest_to_a_bond_ang": {"adsorbate O to surface S": 3.39}, "height_of_its_lowest_O_over_the_outermost_S_ang": 2.96, "its_most_changed_bonds_free_and_adsorbed_ang": {"N–O": [[1.179, 1.18]], "N–N": [[1.126, 1.126]]}, "largest_move_in_the_slab_but_for_H_ang": {"S": 0.0}, "shortest_distance_to_its_periodic_images_ang": 10.76}, "parts_of_the_energy_eV": {"straining_the_slab": 0.0, "straining_the_adsorbate": 0.0, "joining_the_two_in_those_shapes": -0.18}, "rVV10's_term_within_the_whole_eV": -0.12, "bader_charges_e": {"net_on_the_adsorbate's_atoms": -0.01}, "dipole_of_the_free_adsorbate_debye": 0.12, "shift_of_the_vacuum_level_on_adsorption_eV": -0.02, "vibrations": {"about": "Harmonic and unscaled. The slab is fixed. Modes against the surface are rough, and those under 100 cm⁻¹ aren't listed.", "free_per_cm": [2343, 1338, 617, 616], "adsorbed_per_cm": [2334, 1334, 611, 609], "change_of_zero_point_energy_on_adsorption_eV": 0.01}, "structure": {"about": "In Å, from the slab's nearest atom, with z along the outward normal.", "cell_ang": [[12.693, 0.0, 0.0], [-6.346, 10.992, 0.0], [0.0, 0.0, 20.0]], "adsorbate": ["N 3.42 -1.98 3.15", "N 2.45 -1.41 3.06", "O 1.44 -0.82 2.96"], "nearest_atoms_of_the_slab": ["S 0.00 0.00 0.00", "S 3.18 0.00 0.00", "S 1.59 -2.75 0.00", "S 4.77 -2.75 0.00", "S 1.59 2.75 0.00", "S -1.58 -2.75 0.00", "Mo 3.18 -1.83 -1.55", "S 3.18 -5.50 0.00", "S 6.35 0.00 0.00", "Mo 1.59 0.91 -1.55"]}}, "orbital_levels_from_the_vacuum_eV": {"about": "A thin slab's edges differ from a thick crystal's, and may be those of either face. An empty level within 1.2 eV of the vacuum is left out.", "r²SCAN+rVV10": {"clean_slab_over_the_whole_zone": {"highest_filled": -6.16, "lowest_empty": -4.4}, "free_adsorbate": {"highest_filled": -8.64, "lowest_empty": -1.22}, "clean_slab_on_the_mesh": {"highest_filled": -6.19, "lowest_empty": -4.34}, "with_the_adsorbate_on_the_mesh": {"highest_filled": -6.17, "lowest_empty": -4.32, "shares_of_those_on_the_adsorbate": [0.0, 0.0]}}, "HSE06": {"clean_slab_over_the_whole_zone": {"highest_filled": -6.38, "lowest_empty": -4.23}, "free_adsorbate": {"highest_filled": -9.42}, "clean_slab_on_the_mesh": {"highest_filled": -6.44, "lowest_empty": -4.16}, "with_the_adsorbate_on_the_mesh": {"highest_filled": -6.42, "lowest_empty": -4.14, "shares_of_those_on_the_adsorbate": [0.0, 0.0]}}}, "runs_below": "They are those on the slab with its adsorbate, and any that ran out of memory. The references' had like inputs, and are left out with their warnings. The first steps were stopped after six on purpose, which the DFT code can call a failure.", "run_times": ["search for poses with the learned potential PET-MAD-S 1.6.0 and D3 (51 atoms): 390 s on 16 vCPUs (AMD EPYC).", "r²SCAN+rVV10 first steps from several poses in the DFT code, 3 runs (51 atoms): 225 to 487 s each on 8 vCPUs (AMD EPYC).", "r²SCAN+rVV10 relaxation, 3 runs (51 atoms): 53 to 163 s each on 8 vCPUs (AMD EPYC).", "r²SCAN+rVV10 forces at displaced structures, for vibrations, in the DFT code (51 atoms): 556 s on 8 vCPUs (AMD EPYC).", "r²SCAN+rVV10 single point, 2 runs (51 atoms): 419 to 522 s each on 8 vCPUs (AMD EPYC).", "rev-vdW-DF2 and RPBE single points (51 atoms): 45 s on 8 vCPUs (AMD EPYC).", "HSE06 single point (51 atoms): 18 s on one H200.", "ωB97M-V single point (51 atoms): 31 s on one H200."]}